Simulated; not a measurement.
{"formula": "Mg2IrGa3", "space_group": "R-3m", "property": "optical response and colour of a metal", "method": {"name": "r²SCAN", "program": "dft", "known_error": "In our tests on 21 metals, its reflectance near 633 nm missed the measured one by 4 percentage points in the median, but by 19 to 28 in copper, TiN and AuAl₂, and in an earlier test by 38 in VN."}, "notes": ["The spectrum is that of independent particles, without local fields or spin–orbit coupling. The free electrons' damping isn't calculated, but taken as 0.1 eV. The transitions between bands are smeared by 0.1 eV, and their lifetimes, which would smooth peaks and dips, are left out.", "A reflectance is a flat surface's at normal incidence, and the colour is that of its mirror reflection in daylight. They and ε are means over polarisations. The film is free-standing and has that mean ε, and the sunlight is AM1.5G. The sphere is far smaller than the wavelength, and a value for a range is a mean over photon energy.", "The lowest plasmon is taken as the first energy at which ε₁ rises through zero with an ε₂ under 2, or under 5 if that zero is sharp. The strongest peak of energy loss can lie far higher. Over 8 eV ε₁ often grazes zero, so the plasmon can be many eV wide, and another zero could have counted. Its energy hasn't been tested against measurement."], "values": {"unscreened_plasma_energy_of_free_electrons_eV": 5.33, "least_unscreened_plasma_energy_over_polarisations_eV": 5.13, "polarisation_of_plasmon_and_onset": "none, as they are those of the mean ε", "lowest_plasmon_eV": 15.39, "interband_onset_eV": null, "reflectance_percent": {"450 nm": 51, "550 nm": 62, "633 nm": 60, "650 nm": 60}, "permittivity_at_633_nm": {"ε1": -2.9, "ε2": 24}, "interband_ε2": {"0.5 eV": 44, "0.75 eV": 25, "1 eV": 26, "1.25 eV": 31, "1.5 eV": 28, "2 eV": 24, "3 eV": 15, "5 eV": 9.7}, "plasmonic_quality_−ε1/ε2_at_633_nm": 0.12, "colour_CIELAB": {"L*": 82, "a*": -1, "b*": 8, "C*": 8}, "sunlight_absorbed_by_an_opaque_piece_percent": 39, "daylight_through_a_10_nm_film_percent": 22, "width_of_hyperbolic_range_eV": 0.0, "absorption_of_a_small_sphere_in_water_um2_per_um3": {"400 to 700 nm": 15, "700 to 1350 nm": 4.7}, "mean_interband_ε2_from_800_to_2500_nm": 29}, "structure": {"cell": {"a": 5.214, "c": 12.536}, "sites": [["Mg", "6c", 0, 0, 0.3702], ["Ir", "3a", 0, 0, 0], ["Ga", "9d", 0.5, 0, 0.5]], "relaxed_in": "r²SCAN", "starting_structure": "a calculated one from the Alexandria database"}, "ground_state": {"method": "r²SCAN", "program": "dft", "energy_above_hull_meV_per_atom": 72, "magnetic_order": "none"}, "notes_on_the_results": {"notes": ["The free electrons' plasma energy is 5.33 eV (5.4 across c and 5.1 along c). With the transitions between bands, the lowest plasmon lies at 15.39 eV, where the mean ε₁ rises through zero and ε₂, with the free electrons' part, is 0.42.", "Up to 8 eV, the mean ε₂ of the transitions between bands has a local peak of 32 at 1.2 eV. It is already over 1 at 0.3 eV, the lowest energy that is looked at, so no onset is given. A clear window, in which it stays under 1 just above the plasmon, is looked for only where the plasmon lies under 5 eV.", "At 633 nm, by axis, ε is −6.6 + 23i across c and 4.4 + 26i along c. Depending on the polarisation, it reflects 62% across c and 55% along c, a contrast of 6 points by the unrounded values.", "The absorption of a small sphere of it in water has no strong, clear peak between 0.5 and 5 eV, but rises to 53 μm² per μm³ by 5 eV. The sphere's plasmon needs ε₁ near −3.5 and a small ε₂.", "From 0.91 eV to 2.13 eV, ε₁ is negative for one polarisation and positive for another, and that is the widest of several such stretches. But to count as hyperbolic it has to be larger in size than ε₂ in both, and no such range is 0.05 eV wide. Within that stretch it comes nearest at 1.00 eV, where ε is −12 + 33i across c and 6.9 + 19i along c.", "The remaining notes are on the crystal's structure and ground state.", "Another structure of this formula, one from Alexandria in space group P6_3/mmc, lies 59 meV per atom below the crystal."]}, "run_times": {"this_property": ["r²SCAN single point with independent-particle optics (6 atoms, 676 k-points, 338-point k-mesh for the optics, 75 bands, k·p interpolation between the k-points): 25 s on 4 vCPUs (AMD EPYC)."]}}